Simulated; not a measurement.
{"formula": "CePt4Ge12", "space_group": "Im-3", "property": "relaxed structure and formation energy", "method": {"name": "r²SCAN", "program": "dft", "known_error": "On alloys and other crystals with few anions or none in our tests, it missed measured formation enthalpies by 0.05 eV per atom and volumes by 1.5% on average. Its competing phases and elements may have used any of our builds. Put on one zero, their energies agreed within 0.13 meV per atom in nine of ten, but about one magnetic run in fifty ended in another state."}, "notes": ["A learned potential took the relaxation's first steps, and DFT finished it. No distortion of lower symmetry was looked for, except any that an order of spins or orbitals brings, so the crystal may be unstable against one.", "The values with spin–orbit coupling rest on a further run, with no atom moved and the spins started along c. All the others leave it out.", "The hull is built from a list of measured and predicted phases of these elements, in the same method. Most of those were relaxed by a learned potential and then loosely by DFT, which in a few left the potential's cell as it was.", "In our tests the cohesive energies of 22 transition metals missed by 0.4 eV per atom on average, and a compound carries its elements' errors in proportion.", "The states at the Fermi level are averaged over about 0.1 eV.", "The formation energy is relative to fcc Ce, fcc Pt and diamond Ge.", "Our list of phases has no other structure of this formula, so none was compared.", "r²SCAN leaves the 4f electron of trivalent Ce at the Fermi level, which can make an insulator a metal. A partly filled 4f shell has several states in r²SCAN, and a calculation can end in one that is up to 0.1 eV per atom above the lowest.", "r²SCAN can give a metal moments that are too large, or that the real one lacks, and can choose the wrong order.", "The moment on Ce is the spin alone, without the orbital moment, which opposes the spin and is usually larger."], "values": {"formation_energy_eV_per_atom": -0.399, "energy_above_hull_meV_per_atom": 16, "cohesive_energy_eV_per_atom": 4.71, "band_gap_eV": 0.0, "states_at_fermi_level_per_eV_per_atom": 0.6, "unenhanced_sommerfeld_coefficient_mJ_per_K2_per_mol_of_atoms": 1.4, "density_g_per_cm3": 9.21, "volume_Å3_per_atom": 19.0, "magnetic_order": "antiferromagnetic", "kind_of_order_is_decided_in_this_method": true, "net_moment_μB_per_formula_unit": 0.0, "formation_energy_with_spin_orbit_eV_per_atom": -0.395, "band_gap_with_spin_orbit_eV": 0.0, "states_at_fermi_level_with_spin_orbit_per_eV_per_atom": 0.68, "dimensions_of_bonding": 3, "is_polar": false, "nearest_neighbours_Å": {"Pt–Ge": 2.5, "Ce–Ge": 3.33}, "neighbours": {"Ce": "12 Ge at 3.33 Å", "Pt": "6 Ge at 2.50 Å [octahedron, angles 82 to 98°]", "Ge": "2 Pt at 2.50 Å, 2 Ge at 2.51 and 2.59 Å and 1 Ce at 3.33 Å [4 more Ge at 3.28 Å]"}, "shortest_distances_of_other_pairs_Å": {"Ce–Pt": 3.74}, "lowest_mixture_of_other_formulas": [{"formula": "Ge", "share_of_atoms": 0.412}, {"formula": "Pt2Ge3", "space_group": "Pnma", "share_of_atoms": 0.294, "formation_energy_eV_per_atom": -0.408, "structure_is_from": "the Materials Project"}, {"formula": "CePt2Ge2", "space_group": "P2_1/c", "share_of_atoms": 0.294, "formation_energy_eV_per_atom": -1.005, "structure_is_by_analogy": true}], "energy_above_that_mixture_meV_per_atom": 16}, "measured": ["Measurements find no magnetic order (quoted by Jeon et al., arXiv:1603.02357, 2016).", "Measured: Sommerfeld coefficient 6.18 mJ/(K²·mol of atoms) (filled skutterudite).", "Measured: band gap 0 eV (filled skutterudite, a metal, no gap)."], "structure": {"cell": {"a": 8.645}, "sites": [["Ce", "2a", 0, 0, 0], ["Pt", "8c", 0.25, 0.25, 0.25], ["Ge", "24g", 0, 0.1499, 0.3546]], "relaxed_in": "r²SCAN", "before_relaxation": {"source": "a calculated one from the Materials Project", "space_group": "Im-3", "cell": {"a": 8.639}, "sites": [["Ce", "2a", 0, 0, 0], ["Pt", "8c", 0.25, 0.25, 0.25], ["Ge", "24g", 0, 0.1501, 0.3542]]}}, "notes_on_the_results": {"notes": ["The relaxed crystal is itself among the listed phases, one from the Materials Project, and the Materials Project or the COD lists a sample in its space group."]}, "run_times": {"relaxation_and_ground_state": ["r²SCAN single point, 2 runs (17 atoms): 12 s (6×6×6 k-mesh, light settings) and 15 s (3×3×3 k-mesh, spin-polarised) on 4 vCPUs (AMD EPYC).", "r²SCAN relaxation, 2 runs (spin-polarised): 86 s (17 atoms, 5×5×5 k-mesh, 5 steps) and 16 min (34 atoms, 128 k-points, 4 steps) on 16 vCPUs (AMD EPYC).", "r²SCAN relaxation (34 atoms, 60 k-points, spin-polarised, 5 steps): 25 min on 32 vCPUs (AMD EPYC).", "r²SCAN single point, 3 runs (spin-polarised): from 36 s (17 atoms, 6×6×6 k-mesh, light settings) to 61 s (34 atoms, 108 k-points, light settings) on 16 vCPUs (AMD EPYC), summing to 2.6 min.", "r²SCAN single point, 4 runs (34 atoms, spin-polarised): from 4.7 min (128 k-points) to 12 min (108 k-points, light settings) on 32 vCPUs, summing to 37 min.", "r²SCAN relaxation, with its SCF unconverged (34 atoms, 60 k-points, spin-polarised): 6.5 min on 16 vCPUs (AMD EPYC).", "r²SCAN single point with band energies (34 atoms, 128 k-points, bands at 125 k-points, spin-polarised): 20 min on 16 vCPUs (AMD EPYC).", "r²SCAN single point with density of states (34 atoms, 32 k-points, 256-point k-mesh for the density of states, spin-polarised): 10 min on 16 vCPUs (AMD EPYC).", "r²SCAN+SOC single point with density of states (34 atoms, 32 k-points, 256-point k-mesh for the density of states): 2.8 h on 16 vCPUs (AMD EPYC).", "Together these used 92 vCPU-hours."]}}